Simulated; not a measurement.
{"formula": "LuTaO4", "space_group": "C2/c", "property": "surface energy and band edges", "of": {"face": "(1 1 -1)", "termination": "O, with Lu at 0.27 Å beneath it as cut"}, "method": {"name": "r²SCAN on a slab, with HSE06 for the band edges that are marked so", "program": "dft", "known_error": "In our tests on ten faces, ionisation energies were on average 0.4 eV off in HSE06 and 0.8 in r²SCAN, and up to 1.1 and 1.7 too low (MgO), and seven faces' affinities 0.3 and 0.4 eV off on average, and up to 0.9 and 1.2; the surface energy is untested."}, "notes": ["The band edges are the crystal's own, and leave out the face's states in the gap.", "The cut breaks 19.2 Lu–O (2.25 to 2.32 Å) and 6.4 Ta–O (2.33 Å) bonds per nm², for the two new faces together.", "The slab is bare and stoichiometric. A learned potential (PET-OMat) chose its cut and starting positions, from which r²SCAN relaxed it, with its middle held. A reconstruction may have been missed.", "The values leave out spin–orbit coupling.", "The remaining notes are on the crystal's structure and ground state.", "In a wide-gap oxide of Ti, V, Nb, Ta, Mo or W, the gap in r²SCAN is typically 0 to 15% below the measured edge of absorption, by our tests."], "caution": "Some of these results are doubtful; see the notes after them.", "structure": {"cell": {"a": 6.918, "b": 10.831, "c": 5.025, "beta": 131.04}, "sites": [["Lu", "4e", 0, 0.1314, 0.25], ["Ta", "4e", 0, 0.6033, 0.25], ["O", "8f", 0.1612, 0.2887, 0.6608], ["O", "8f", 0.246, 0.4684, 0.2173]], "relaxed_in": "r²SCAN", "starting_structure": "a calculated one from the Materials Project", "slab": {"atoms": 60, "thickness_A": 22.7, "surface_cell": {"a": 5.24, "b": 6.43, "gamma": 111.8}}}, "values": {"surface_energy_J_per_m2": 1.39, "ionisation_energy_eV": 5.87, "electron_affinity_eV": 1.25, "ionisation_energy_hse06_eV": 6.57, "electron_affinity_hse06_eV": 0.82, "gap_at_face_eV": 4.44, "empty_surface_states_below_conduction_bottom_eV": 0.18, "tensile_surface_stress_averaged_over_directions_N_per_m": 2.7, "outer_atoms_move_out_from_slab_middle_A": {"O": -0.05}}, "ground_state": {"method": "r²SCAN", "program": "dft", "energy_above_hull_meV_per_atom": 0, "magnetic_order": "none"}, "notes_on_the_results": {"notes": ["The lowest of the face's empty states lies only 1.43 eV under the vacuum level, and so may reach well outside the face."]}, "run_times": {"this_property": ["The learned potential PET-OMat, first guess at the structure, which DFT may not use (12 atoms): 11 s on 4 vCPUs (Intel Xeon).", "The learned potential PET-OMat, screening and relaxations of candidate slabs, 3 runs (at most 128 atoms): from 81 s (1 face) to 7.4 min (14 faces) on 16 vCPUs (AMD EPYC), summing to 11 min.", "r²SCAN relaxation in a fixed cell, 6 runs (cell with vacuum): from 19 s (24 atoms, 16 k-points, 6 steps) to 41 s (60 atoms, 12 k-points, 7 steps) on 16 vCPUs, summing to 3.1 min.", "r²SCAN single point, 8 runs: from 10 s (12 atoms, 80 k-points) to 44 s (36 atoms, 16 k-points, cell with vacuum) on 4 vCPUs (AMD EPYC), summing to 2.5 min.", "r²SCAN single point, 4 runs (16 k-points, cell with vacuum): from 15 s (36 atoms) to 29 s (60 atoms) on 16 vCPUs, summing to 91 s.", "r²SCAN single point with band energies, 3 runs (16 k-points, cell with vacuum): from 31 s (36 atoms, bands at 38 k-points) to 57 s (60 atoms, bands at 29 k-points) on 16 vCPUs (AMD EPYC), summing to 2.3 min.", "r²SCAN single point with band energies, 2 runs (12 atoms, bands at 1 k-point): 6 s (45 k-points) and 7 s (48 k-points) on 4 vCPUs (AMD EPYC).", "HSE06 single point with band energies (12 atoms, 45 k-points, bands at 4 k-points): 10 s on 16 vCPUs (AMD EPYC).", "HSE06 single point, 3 runs (cell with vacuum): from 1.9 min (24 atoms, 9 k-points) to 6.0 min (36 atoms, 6 k-points) on 16 vCPUs (AMD EPYC), summing to 13 min.", "Together these used 8.5 vCPU-hours.", "These runs were for 3 cuts of its faces together."]}}